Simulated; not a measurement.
{"material": "IrGe on InAlP₂(001)", "family": "semiconductors under one contact", "design": {"semiconductor": "InAlP2", "face": "(001)", "contact": "IrGe"}, "name": "IrGe on InAlP₂(001)", "semiconductor": "InAlP2", "semiconductor_face": "(001)", "contact": "IrGe", "contact_structure": "MnP type", "contact_space_group": "Pnma", "spin": "none, so any magnetic order is left out", "terminating_element": null, "segregated_element": null, "method": "Periodic cells of alternating semiconductor and contact, each with two interfaces and its own orientation of the contact, which takes the strain. The learned potential PET-MAD chose each cell's endings and arrangement. Our DFT code then relaxed all but the semiconductor's middle in r²SCAN (PAW, 480 eV). A barrier joins r²SCAN's Fermi level to the bulk's HSE06 band edges through the electrostatic potential in that middle, with spin–orbit coupling in the valence edge. It and the interface energy are means of the cell's two interfaces. The interface energy is against the bulk semiconductor and the strained contact, whose strain energy is the learned potential's, at the chemical potentials given, which are in the middle of any range that is left free, and against the pure element for any added atoms. That with no reservoir has each cell at the potentials that favour it least, of those that the two crystals allow with the difference between the two mixed elements held as given. A relaxation has settled once its forces are under 0.12 eV/Å and the next step promises under 0.03 eV, or once they are under 0.35 eV/Å and two steps have gained under 0.03 eV.", "check_against_measurements": {"summary": "The calculated electron barriers were compared with 84 published values, for cleanly laid metals and a few silicides on 16 semiconductors, and their difference between two semiconductors under one contact was 0.42 eV off (root mean square), or 0.38 eV without two partly finished cases. Diamond, SiC, GaN and ZnO were then set aside, as their barriers had been 0.6 to 1.2 eV off in separate checks of changing the contact, and on the other eleven it was 0.30 eV off, against 0.58 eV for predicting none, with barriers that were 0.16 eV too low on average, and nearly 0.4 eV on ZnS, ZnTe and CdTe. The difference between two contacts on one III–V crystal was worse than predicting none, and so was that between two nitrides or other such compounds on Si or Ge. On Ge, counting a later comparison, six of the seven contacts that were calculated under 0.35 eV measure 0.49 to 0.60. The ordered alloys, InAs, GaSb, AlSb, AlP, BP, BAs, BeTe, CdSe, the polar faces of CdS, compound contacts on any of these but Si and Ge, hole barriers, interface energies and the effect of changing the face are unchecked.", "properties": {"electron barrier": {"bar": "missed, with an error in a change of 0.42 eV, against a bar of 0.40 and 1.50 for predicting no change, once two partly finished cases are counted", "least_change_taken_as_resolved": "0.45 eV"}}, "failed": {"a barrier's change between two contacts on one III–V crystal": "an error in a change of 0.22 eV, against a bar of 0.40 and 0.17 for predicting no change", "a barrier's change between two nitrides or other such compounds on Si or Ge": "an error in a change of 0.36 eV, against a bar of 0.40 and 0.26 for predicting no change"}}, "notes": ["every interface is clean and at 0 K; the search lets the outer 3 to 4 Å of each crystal mix, which for a reactive metal can take up most or all of the contact, as that may be only 11 Å thick", "the search is short and can miss the lowest arrangement, and the barriers have no image lowering or band bending", "the k-mesh is shifted to leave out the zone's centre, so states at a band's very edge aren't sampled; a negative barrier means that the Fermi level lies in the band, and its size is rough", "VASP supplied the band edges' small steps from the k-mesh to the true extrema, and the spin–orbit shift", "the two mixed elements' chemical potentials differ as the energies of formation of InP and AlP do, or as nearly as the contact allows", "InAlP₂ is an ordered crystal, which stands for the alloy with equal parts"], "caution": "Some of these results are doubtful; see the notes after them.", "electron_barrier_eV": 1.31, "hole_barrier_eV": 0.93, "hse06_band_gap_eV": 2.23, "interface_energy_J_per_m2": 0.86, "interface_energy_with_no_reservoir_J_per_m2": 1.16, "values_are": "means over the cells", "cells_without_a_result": 0, "barrier_standard_error_eV": 0.1, "barrier_standard_error_is": "from these cells' scatter", "chemical_potentials_against_the_elements_eV": {"In": -0.36, "Al": -1.1, "P": -0.36, "Ir": -0.33, "Ge": -0.33}, "cells": [{"contact_face": "(001)", "contact_strains_percent": [1.9, -4.8], "area_angstrom2": 96.6, "formula": "Al25Ge40In24Ir50P54", "electron_barrier_eV": 1.4, "hole_barrier_eV": 0.84, "interface_energy_J_per_m2": 0.87, "k_mesh": [6, 2, 1], "largest_force_eV_per_angstrom": 0.214, "relaxation_settled": true, "thickest_mixed_layer_angstrom": 0.0, "contact_atoms": 90, "contact_atoms_over_3.6_angstrom_from_the_semiconductors": 58, "structure_from_the_learned_potential": {"lattice_angstrom": [[4.012, 4.012, 0.0], [-12.035, 12.035, 0.0], [2.982, -4.742, 38.045]], "species": ["Ir", "Ir", "Ir", "Ir", "Ir", "Ge", "Ge", "Ge", "Ge", "Ge", "Ge", "Ge", "Ge", "Ge", "Ge", "Ir", "Ir", "Ir", "Ir", "Ir", "Ir", "Ir", "Ir", "Ir", "Ir", "P", "P", "P", "P", "P", "P", "P", "In", "In", "In", "In", "In", "In", "P", "P", "P", "P", "P", "P", "Al", "Al", "Al", "Al", "Al", "Al", "P", "P", "P", "P", "P", "P", "In", "In", "In", "In", "In", "In", "P", "P", "P", "P", "P", "P", "Al", "Al", "Al", "Al", "Al", "Al", "P", "P", "P", "P", "P", "P", "In", "In", "In", "In", "In", "In", "P", "P", "P", "P", "P", "P", "Al", "Al", "Al", "Al", "Al", "Al", "P", "P", "P", "P", "P", "P", "In", "In", "In", "In", "In", "In", "P", "P", "P", "P", "P", "P", "Al", "Al", "Al", "P", "Al", "P", "Al", "P", "Al", "P", "Al", "P", "Ir", "Ir", "Ir", "Ir", "Ir", "Ir", "Ir", "Ir", "Ir", "Ir", "Ge", "Ge", "Ge", "Ge", "Ge", "Ge", "Ge", "Ge", "Ge", "Ge", "Ir", "Ir", "Ir", "Ir", "Ir", "Ir", "Ir", "Ir", "Ir", "Ir", "Ge", "Ge", "Ge", "Ge", "Ge", "Ge", "Ge", "Ge", "Ge", "Ge", "Ir", "Ir", "Ir", "Ir", "Ir", "Ir", "Ir", "Ir", "Ir", "Ir", "Ge", "Ge", "Ge", "Ge", "Ge", "Ge", "Ge", "Ge", "Ge", "Ge", "Ir", "Ir", "Ir", "Ir", "Ir"], "cartesian_positions_angstrom": [[-1.288, 7.016, -15.74], [-6.16, 11.854, -15.709], [0.974, 4.668, -15.611], [-8.634, 14.23, -15.569], [-3.856, 9.468, -15.605], [-6.143, 14.247, -14.889], [-5.315, 5.467, -14.953], [3.326, 4.604, -14.695], [-2.91, 3.081, -14.711], [-3.872, 11.815, -14.702], [-2.492, 5.759, -14.009], [-7.341, 10.644, -14.002], [-5.098, 8.187, -13.85], [-9.939, 12.959, -13.774], [-0.198, 3.565, -13.769], [-2.359, 8.164, -13.186], [-7.436, 12.966, -13.066], [-0.179, 6.022, -12.97], [2.494, 3.149, -12.668], [-0.073, 1.539, -12.442], [-7.206, 8.773, -12.492], [-9.359, 10.744, -12.468], [-4.349, 6.169, -12.44], [-4.404, 10.15, -12.395], [-2.275, 3.954, -12.214], [1.655, 5.172, -11.898], [-5.433, 12.38, -11.867], [-7.44, 15.442, -11.738], [-0.597, 7.914, -11.625], [-6.386, 6.85, -11.582], [-3.636, 8.172, -11.279], [-8.181, 12.102, -11.015], [-9.955, 13.962, -10.198], [-6.201, 10.084, -10.201], [-1.804, 5.674, -10.148], [-1.972, 2.471, -9.769], [-6.013, 13.852, -9.686], [-2.076, 9.671, -9.352], [0.137, 2.07, -8.419], [-0.005, 6.05, -8.309], [-3.835, 5.983, -8.312], [-8.108, 14.106, -8.275], [-7.958, 10.005, -8.243], [-4.292, 10.01, -8.237], [0.026, 0.076, -7.041], [0.087, 4.033, -7.034], [-8.045, 12.069, -7.009], [-4.064, 7.992, -6.989], [0.03, 8.032, -6.972], [-4.047, 12.001, -6.963], [-6.053, 12.049, -5.683], [-10.034, 12.044, -5.7], [-2.016, 8.033, -5.707], [-6.05, 7.992, -5.675], [2.055, 4.029, -5.702], [-1.944, 3.996, -5.711], [-6.018, 10.03, -4.14], [-6.018, 14.041, -4.14], [-2.006, 6.018, -4.14], [-2.006, 10.03, -4.14], [-10.03, 14.041, -4.14], [2.006, 6.018, -4.14], [-4.012, 10.03, -2.588], [-8.024, 10.03, -2.588], [0.0, 6.018, -2.588], [-4.012, 6.018, -2.588], [-8.024, 14.041, -2.588], [0.0, 2.006, -2.588], [-4.012, 12.035, -1.294], [-8.024, 12.035, -1.294], [0.0, 8.024, -1.294], [-4.012, 8.024, -1.294], [0.0, 0.0, -1.294], [0.0, 4.012, -1.294], [-6.018, 12.035, 0.0], [-10.03, 12.035, 0.0], [-2.006, 8.024, 0.0], [-6.018, 8.024, 0.0], [2.006, 4.012, 0.0], [-2.006, 4.012, 0.0], [-6.018, 10.03, 1.552], [-6.018, 14.041, 1.552], [-2.006, 6.018, 1.552], [-2.006, 10.03, 1.552], [-10.03, 14.041, 1.552], [2.006, 6.018, 1.552], [-4.012, 10.03, 3.104], [-8.024, 10.03, 3.104], [0.0, 6.018, 3.104], [-4.012, 6.018, 3.104], [-8.024, 14.041, 3.104], [0.0, 2.006, 3.104], [-4.012, 12.035, 4.398], [-8.024, 12.035, 4.398], [0.0, 8.024, 4.398], [-4.012, 8.024, 4.398], [0.0, 0.0, 4.398], [0.0, 4.012, 4.398], [-6.01, 12.022, 5.648], [-10.034, 12.021, 5.655], [-2.014, 8.089, 5.713], [-6.006, 8.05, 5.628], [1.996, 4.011, 5.76], [-2.007, 3.979, 5.737], [-9.853, 10.015, 7.199], [-6.064, 10.025, 7.212], [-2.132, 6.048, 7.221], [-9.985, 13.973, 7.268], [-5.949, 6.158, 7.273], [-1.998, 1.996, 7.402], [-7.881, 13.672, 8.663], [-4.003, 10.021, 8.676], [-7.962, 9.736, 8.787], [-0.202, 6.097, 8.835], [0.104, 1.81, 8.898], [-4.044, 6.027, 8.915], [-0.204, 3.953, 9.791], [-3.425, 8.116, 9.915], [-7.832, 11.694, 10.039], [-1.157, 7.221, 10.556], [-8.488, 14.545, 10.691], [1.984, 4.276, 10.747], [-4.5, 10.777, 10.843], [-6.762, 8.449, 11.285], [0.698, 1.302, 11.397], [-1.906, 3.502, 11.422], [-4.405, 6.008, 11.396], [-9.576, 10.445, 11.562], [-4.601, 8.539, 12.125], [-6.679, 10.694, 12.163], [-9.002, 12.618, 12.186], [-1.886, 5.758, 12.235], [0.338, 3.64, 12.322], [0.064, 7.823, 12.443], [2.445, 5.549, 12.633], [-2.518, 10.512, 12.674], [-8.623, 8.7, 12.711], [-7.352, 15.17, 12.814], [-2.512, 7.965, 13.439], [2.339, 2.869, 13.601], [-7.069, 12.688, 13.659], [0.011, 5.556, 13.768], [-4.813, 10.35, 13.79], [-2.822, 5.125, 14.504], [-5.245, 7.511, 14.515], [-7.548, 9.94, 14.547], [-0.398, 2.742, 14.625], [-10.05, 12.26, 14.629], [-1.251, 9.069, 15.304], [3.513, 4.285, 15.39], [1.221, 6.772, 15.423], [-5.938, 13.85, 15.447], [-3.616, 11.563, 15.499], [-3.265, 7.107, 15.894], [-5.592, 9.499, 16.011], [-7.989, 11.89, 15.966], [1.595, 2.241, 15.948], [-0.833, 4.781, 16.025], [-3.143, 9.541, 16.856], [-5.566, 11.935, 16.954], [-7.95, 14.376, 16.799], [1.617, 4.739, 16.869], [-0.786, 7.208, 16.845], [-4.424, 5.941, 17.723], [-6.85, 8.3, 17.79], [-9.205, 10.673, 17.768], [0.372, 1.078, 17.738], [-2.031, 3.471, 17.77], [-4.42, 8.39, 18.663], [-6.789, 10.73, 18.7], [-9.143, 13.117, 18.591], [0.412, 3.55, 18.651], [-1.972, 5.931, 18.608], [-2.385, 10.35, 19.175], [-4.784, 12.742, 19.259], [-7.184, 15.154, 19.117], [2.447, 5.534, 19.206], [-0.0, 7.969, 19.133], [-2.438, 7.888, 20.011], [-4.837, 10.303, 20.156], [-7.21, 12.733, 20.09], [2.402, 3.054, 20.003], [-0.017, 5.516, 20.068], [-5.241, 7.546, 20.986], [-7.585, 9.993, 21.022], [-9.956, 12.343, 20.87], [-0.364, 2.742, 21.001], [-2.746, 5.156, 20.891], [-1.147, 9.079, 21.768], [-3.706, 11.575, 21.975], [-6.023, 13.93, 21.914], [3.705, 4.244, 21.796], [1.11, 6.765, 21.879]]}, "structure_relaxed_in_r2scan": {"lattice_angstrom": [[4.012, 4.012, 0.0], [-12.035, 12.035, 0.0], [3.002, -4.658, 37.974]], "species": ["Ir", "Ir", "Ir", "Ir", "Ir", "Ge", "Ge", "Ge", "Ge", "Ge", "Ge", "Ge", "Ge", "Ge", "Ge", "Ir", "Ir", "Ir", "Ir", "Ir", "Ir", "Ir", "Ir", "Ir", "Ir", "P", "P", "P", "P", "P", "P", "P", "In", "In", "In", "In", "In", "In", "P", "P", "P", "P", "P", "P", "Al", "Al", "Al", "Al", "Al", "Al", "P", "P", "P", "P", "P", "P", "In", "In", "In", "In", "In", "In", "P", "P", "P", "P", "P", "P", "Al", "Al", "Al", "Al", "Al", "Al", "P", "P", "P", "P", "P", "P", "In", "In", "In", "In", "In", "In", "P", "P", "P", "P", "P", "P", "Al", "Al", "Al", "Al", "Al", "Al", "P", "P", "P", "P", "P", "P", "In", "In", "In", "In", "In", "In", "P", "P", "P", "P", "P", "P", "Al", "Al", "Al", "P", "Al", "P", "Al", "P", "Al", "P", "Al", "P", "Ir", "Ir", "Ir", "Ir", "Ir", "Ir", "Ir", "Ir", "Ir", "Ir", "Ge", "Ge", "Ge", "Ge", "Ge", "Ge", "Ge", "Ge", "Ge", "Ge", "Ir", "Ir", "Ir", "Ir", "Ir", "Ir", "Ir", "Ir", "Ir", "Ir", "Ge", "Ge", "Ge", "Ge", "Ge", "Ge", "Ge", "Ge", "Ge", "Ge", "Ir", "Ir", "Ir", "Ir", "Ir", "Ir", "Ir", "Ir", "Ir", "Ir", "Ge", "Ge", "Ge", "Ge", "Ge", "Ge", "Ge", "Ge", "Ge", "Ge", "Ir", "Ir", "Ir", "Ir", "Ir"], "cartesian_positions_angstrom": [[-1.29, 6.989, -15.665], [-6.269, 11.901, -15.646], [0.864, 4.739, -15.6], [-8.62, 14.193, -15.524], [-3.806, 9.369, -15.639], [-6.16, 14.275, -14.872], [-5.308, 5.449, -14.975], [3.212, 4.605, -14.764], [-2.95, 3.052, -14.619], [-3.939, 11.754, -14.707], [-2.566, 5.749, -13.987], [-7.351, 10.678, -13.898], [-5.097, 8.133, -13.885], [-10.022, 12.923, -13.774], [-0.176, 3.59, -13.718], [-2.449, 8.217, -13.172], [-7.603, 13.031, -12.893], [-0.314, 6.044, -12.821], [2.271, 3.11, -12.721], [-0.298, 1.506, -12.484], [-7.248, 8.722, -12.47], [-9.428, 10.721, -12.459], [-4.363, 6.174, -12.405], [-4.546, 10.19, -12.536], [-2.323, 3.925, -12.252], [1.511, 5.103, -11.777], [-5.501, 12.408, -11.804], [-7.568, 15.409, -11.874], [-0.67, 7.977, -11.565], [-6.472, 6.732, -11.666], [-3.724, 8.183, -11.263], [-8.355, 12.053, -10.92], [-10.044, 13.972, -10.206], [-6.154, 10.011, -10.16], [-1.851, 5.515, -10.083], [-1.996, 2.464, -9.713], [-5.897, 13.858, -9.644], [-2.065, 9.54, -9.418], [0.13, 2.065, -8.384], [-0.049, 6.053, -8.287], [-3.866, 5.984, -8.318], [-8.067, 14.117, -8.371], [-7.876, 9.987, -8.192], [-4.244, 10.017, -8.237], [0.054, 0.056, -7.049], [0.087, 4.039, -7.016], [-8.015, 12.09, -7.023], [-4.061, 7.994, -6.992], [0.011, 8.038, -6.957], [-4.021, 11.988, -6.929], [-6.04, 12.054, -5.68], [-10.009, 12.048, -5.71], [-2.026, 8.034, -5.698], [-6.027, 7.993, -5.663], [2.072, 4.024, -5.708], [-1.954, 3.997, -5.708], [-6.018, 10.03, -4.14], [-6.018, 14.041, -4.14], [-2.006, 6.018, -4.14], [-2.006, 10.03, -4.14], [-10.03, 14.041, -4.14], [2.006, 6.018, -4.14], [-4.012, 10.03, -2.588], [-8.024, 10.03, -2.588], [0.0, 6.018, -2.588], [-4.012, 6.018, -2.588], [-8.024, 14.041, -2.588], [0.0, 2.006, -2.588], [-4.012, 12.035, -1.294], [-8.024, 12.035, -1.294], [0.0, 8.024, -1.294], [-4.012, 8.024, -1.294], [0.0, 0.0, -1.294], [0.0, 4.012, -1.294], [-6.018, 12.035, 0.0], [-10.03, 12.035, 0.0], [-2.006, 8.024, 0.0], [-6.018, 8.024, 0.0], [2.006, 4.012, 0.0], [-2.006, 4.012, 0.0], [-6.018, 10.03, 1.552], [-6.018, 14.041, 1.552], [-2.006, 6.018, 1.552], [-2.006, 10.03, 1.552], [-10.03, 14.041, 1.552], [2.006, 6.018, 1.552], [-4.012, 10.03, 3.104], [-8.024, 10.03, 3.104], [0.0, 6.018, 3.104], [-4.012, 6.018, 3.104], [-8.024, 14.041, 3.104], [0.0, 2.006, 3.104], [-4.012, 12.035, 4.398], [-8.024, 12.035, 4.398], [0.0, 8.024, 4.398], [-4.012, 8.024, 4.398], [0.0, 0.0, 4.398], [0.0, 4.012, 4.398], [-6.01, 12.009, 5.667], [-10.029, 11.998, 5.674], [-2.014, 8.083, 5.726], [-6.002, 8.039, 5.63], [1.996, 3.991, 5.751], [-2.006, 3.984, 5.741], [-9.815, 9.99, 7.217], [-6.024, 9.994, 7.218], [-2.109, 6.042, 7.235], [-9.975, 13.96, 7.264], [-5.917, 6.148, 7.269], [-1.975, 1.978, 7.353], [-7.867, 13.652, 8.669], [-3.973, 10.094, 8.694], [-7.911, 9.694, 8.829], [-0.147, 6.102, 8.834], [0.096, 1.789, 8.882], [-4.027, 6.091, 8.94], [-0.248, 3.937, 9.736], [-3.376, 8.17, 9.912], [-7.845, 11.689, 10.043], [-1.157, 7.186, 10.536], [-8.532, 14.54, 10.67], [1.93, 4.296, 10.739], [-4.472, 10.834, 10.848], [-6.802, 8.512, 11.347], [0.628, 1.384, 11.376], [-1.958, 3.534, 11.34], [-4.421, 5.979, 11.365], [-9.669, 10.447, 11.528], [-4.607, 8.549, 12.074], [-6.644, 10.744, 12.167], [-9.088, 12.594, 12.153], [-1.906, 5.782, 12.215], [0.276, 3.703, 12.279], [0.059, 7.809, 12.44], [2.394, 5.596, 12.612], [-2.522, 10.504, 12.658], [-8.668, 8.766, 12.748], [-7.442, 15.211, 12.778], [-2.539, 7.95, 13.451], [2.28, 2.968, 13.607], [-7.127, 12.759, 13.63], [-0.053, 5.564, 13.799], [-4.81, 10.379, 13.776], [-2.813, 5.155, 14.484], [-5.27, 7.501, 14.546], [-7.562, 10.02, 14.581], [-0.44, 2.816, 14.571], [-10.101, 12.34, 14.604], [-1.219, 9.063, 15.262], [3.489, 4.383, 15.34], [1.177, 6.81, 15.414], [-5.968, 13.922, 15.415], [-3.648, 11.651, 15.47], [-3.259, 7.126, 15.878], [-5.576, 9.548, 15.966], [-8.039, 11.979, 15.943], [1.563, 2.339, 15.914], [-0.856, 4.812, 16.063], [-3.15, 9.586, 16.795], [-5.613, 11.988, 16.925], [-7.987, 14.457, 16.754], [1.587, 4.794, 16.852], [-0.8, 7.24, 16.866], [-4.468, 5.96, 17.718], [-6.87, 8.352, 17.737], [-9.234, 10.729, 17.78], [0.316, 1.127, 17.66], [-2.054, 3.523, 17.797], [-4.457, 8.412, 18.614], [-6.79, 10.734, 18.664], [-9.256, 13.206, 18.51], [0.416, 3.521, 18.611], [-2.066, 6.007, 18.589], [-2.46, 10.407, 19.156], [-4.778, 12.75, 19.227], [-7.266, 15.224, 19.067], [2.409, 5.536, 19.191], [-0.029, 7.995, 19.154], [-2.467, 7.965, 19.998], [-4.865, 10.325, 20.137], [-7.25, 12.798, 19.962], [2.385, 3.099, 20.005], [-0.069, 5.535, 19.992], [-5.31, 7.575, 20.952], [-7.611, 10.088, 21.02], [-9.99, 12.433, 20.766], [-0.366, 2.731, 20.947], [-2.744, 5.242, 20.902], [-1.135, 9.12, 21.749], [-3.751, 11.698, 21.898], [-6.087, 14.054, 21.797], [3.759, 4.263, 21.73], [1.068, 6.843, 21.818]]}}, {"contact_face": "(110)", "contact_strains_percent": [1.0, -4.2], "area_angstrom2": 80.5, "formula": "Al20Ge31In20Ir32P43", "electron_barrier_eV": 1.42, "hole_barrier_eV": 0.82, "interface_energy_J_per_m2": 0.79, "k_mesh": [4, 4, 1], "largest_force_eV_per_angstrom": 0.096, "relaxation_settled": true, "thickest_mixed_layer_angstrom": 0.0, "contact_atoms": 63, "contact_atoms_over_3.6_angstrom_from_the_semiconductors": 35, "structure_from_the_learned_potential": {"lattice_angstrom": [[4.012, 8.024, 0.0], [-8.024, 4.012, 0.0], [2.652, -0.635, 35.862]], "species": ["Ir", "Ir", "Ir", "Ir", "Ge", "Ge", "Ge", "Ge", "Ir", "Ir", "Ir", "Ir", "Ge", "Ge", "Ge", "Ir", "Ge", "Ir", "Ir", "Ge", "P", "Ir", "P", "P", "In", "In", "In", "In", "In", "P", "P", "P", "P", "P", "Al", "Al", "Al", "Al", "Al", "P", "P", "P", "P", "P", "In", "In", "In", "In", "In", "P", "P", "P", "P", "P", "Al", "Al", "Al", "Al", "Al", "P", "P", "P", "P", "P", "In", "In", "In", "In", "In", "P", "P", "P", "P", "P", "Al", "Al", "Al", "Al", "Al", "P", "P", "P", "P", "P", "In", "In", "In", "In", "In", "P", "P", "P", "P", "P", "Al", "Al", "Al", "Al", "Al", "P", "P", "P", "P", "P", "Ir", "Ge", "Ge", "Ir", "Ir", "Ir", "Ge", "Ge", "Ge", "Ge", "Ir", "Ir", "Ir", "Ir", "Ge", "Ge", "Ge", "Ge", "Ir", "Ir", "Ir", "Ir", "Ge", "Ge", "Ge", "Ge", "Ir", "Ir", "Ir", "Ir", "Ge", "Ge", "Ge", "Ge", "Ir", "Ir", "Ir", "Ir", "Ge", "Ge", "Ge", "Ge"], "cartesian_positions_angstrom": [[-0.059, 1.312, -15.454], [-2.11, 7.252, -15.33], [1.971, 5.318, -15.445], [-4.042, 3.323, -15.207], [-6.088, 6.843, -14.923], [-0.154, 8.828, -14.843], [-6.256, 3.966, -14.558], [-0.14, 6.085, -14.527], [1.796, 7.646, -13.872], [-0.128, 3.641, -13.818], [-4.267, 5.791, -13.721], [-2.268, 9.44, -13.691], [-4.86, 9.634, -13.296], [-2.766, 3.874, -13.174], [-0.941, 1.478, -12.932], [-3.448, 11.617, -12.502], [-3.183, 7.544, -12.434], [0.49, 9.685, -12.426], [-1.36, 5.806, -12.404], [-5.902, 5.321, -12.065], [0.505, 7.324, -11.947], [-5.748, 7.756, -11.929], [-1.595, 10.348, -11.705], [-0.073, 4.032, -11.571], [1.98, 5.896, -10.181], [-2.078, 2.201, -10.162], [-1.938, 6.532, -9.835], [-5.954, 6.512, -9.559], [-2.013, 9.44, -9.414], [-0.111, 2.006, -8.385], [0.082, 6.005, -8.338], [-4.178, 10.04, -8.313], [-3.908, 6.012, -8.23], [-3.869, 2.018, -8.234], [-0.053, 4.02, -7.039], [-0.025, 0.011, -7.041], [0.103, 7.996, -6.999], [-4.038, 8.046, -6.951], [-4.01, 3.997, -6.956], [-6.044, 4.013, -5.718], [1.957, 3.995, -5.697], [2.05, 8.021, -5.659], [-2.007, 4.019, -5.673], [-1.967, 8.037, -5.723], [-2.006, 10.03, -4.14], [-6.018, 6.018, -4.14], [2.006, 6.018, -4.14], [-2.006, 2.006, -4.14], [-2.006, 6.018, -4.14], [0.0, 10.03, -2.588], [-4.012, 6.018, -2.588], [-4.012, 10.03, -2.588], [0.0, 2.006, -2.588], [0.0, 6.018, -2.588], [-4.012, 4.012, -1.294], [-4.012, 8.024, -1.294], [0.0, 0.0, -1.294], [0.0, 4.012, -1.294], [0.0, 8.024, -1.294], [-6.018, 4.012, 0.0], [2.006, 4.012, 0.0], [2.006, 8.024, 0.0], [-2.006, 4.012, 0.0], [-2.006, 8.024, 0.0], [-2.006, 10.03, 1.552], [-6.018, 6.018, 1.552], [2.006, 6.018, 1.552], [-2.006, 2.006, 1.552], [-2.006, 6.018, 1.552], [0.0, 10.03, 3.104], [-4.012, 6.018, 3.104], [-4.012, 10.03, 3.104], [0.0, 2.006, 3.104], [0.0, 6.018, 3.104], [-4.012, 4.012, 4.398], [-4.012, 8.024, 4.398], [0.0, 0.0, 4.398], [0.0, 4.012, 4.398], [0.0, 8.024, 4.398], [-6.012, 4.0, 5.682], [1.993, 4.017, 5.728], [1.983, 8.024, 5.654], [-1.995, 3.968, 5.692], [-1.984, 8.036, 5.703], [-1.913, 5.998, 7.21], [1.895, 6.071, 7.253], [-6.085, 5.984, 7.26], [-2.06, 1.947, 7.261], [-1.891, 10.045, 7.28], [-4.023, 10.162, 8.63], [-3.95, 5.848, 8.651], [-0.097, 2.034, 8.821], [-0.037, 6.083, 8.951], [0.062, 9.953, 8.968], [-4.173, 8.006, 9.557], [-7.854, 4.039, 10.092], [-0.307, 4.035, 10.225], [-3.704, 3.996, 10.227], [-0.178, 8.005, 10.496], [-6.077, 7.614, 10.824], [-2.526, 8.268, 11.186], [-5.832, 4.071, 11.344], [2.882, 7.555, 12.006], [-3.188, 6.168, 12.074], [-1.807, 4.284, 12.144], [-3.16, 2.351, 12.406], [-5.23, 8.746, 12.555], [-5.435, 6.15, 12.597], [-3.228, 10.081, 12.64], [0.786, 8.006, 12.796], [-0.114, 2.58, 13.301], [-0.117, 5.793, 13.385], [-1.711, 8.178, 13.6], [-6.109, 4.085, 13.858], [3.481, 8.218, 14.11], [-2.695, 6.033, 14.302], [-0.544, 10.107, 14.355], [1.451, 4.076, 14.419], [-2.616, 3.655, 14.9], [-4.542, 9.83, 14.98], [1.389, 8.919, 15.338], [-4.739, 6.852, 15.372], [-4.769, 4.382, 15.898], [1.192, 6.48, 15.622], [-2.779, 8.415, 15.919], [-0.691, 2.442, 15.831], [-1.201, 6.506, 16.361], [-7.307, 4.498, 16.453], [-1.553, 10.326, 16.876], [0.539, 4.39, 16.835], [0.029, 8.404, 17.324], [-6.042, 6.385, 17.411], [-1.978, 4.414, 17.333], [-4.051, 10.411, 17.455], [-2.021, 1.963, 17.975], [-4.092, 7.932, 17.989], [-4.117, 5.159, 18.329], [1.798, 7.135, 18.38], [-4.163, 2.682, 18.902], [1.81, 4.676, 18.95], [-2.149, 6.732, 18.874], [-0.22, 0.719, 18.994], [-0.72, 4.739, 19.493], [-2.645, 10.807, 19.466], [-0.887, 8.58, 19.921], [1.053, 2.595, 19.976]]}, "structure_relaxed_in_r2scan": {"lattice_angstrom": [[4.012, 8.024, 0.0], [-8.024, 4.012, 0.0], [2.581, -0.574, 35.825]], "species": ["Ir", "Ir", "Ir", "Ir", "Ge", "Ge", "Ge", "Ge", "Ir", "Ir", "Ir", "Ir", "Ge", "Ge", "Ge", "Ir", "Ge", "Ir", "Ir", "Ge", "P", "Ir", "P", "P", "In", "In", "In", "In", "In", "P", "P", "P", "P", "P", "Al", "Al", "Al", "Al", "Al", "P", "P", "P", "P", "P", "In", "In", "In", "In", "In", "P", "P", "P", "P", "P", "Al", "Al", "Al", "Al", "Al", "P", "P", "P", "P", "P", "In", "In", "In", "In", "In", "P", "P", "P", "P", "P", "Al", "Al", "Al", "Al", "Al", "P", "P", "P", "P", "P", "In", "In", "In", "In", "In", "P", "P", "P", "P", "P", "Al", "Al", "Al", "Al", "Al", "P", "P", "P", "P", "P", "Ir", "Ge", "Ge", "Ir", "Ir", "Ir", "Ge", "Ge", "Ge", "Ge", "Ir", "Ir", "Ir", "Ir", "Ge", "Ge", "Ge", "Ge", "Ir", "Ir", "Ir", "Ir", "Ge", "Ge", "Ge", "Ge", "Ir", "Ir", "Ir", "Ir", "Ge", "Ge", "Ge", "Ge", "Ir", "Ir", "Ir", "Ir", "Ge", "Ge", "Ge", "Ge"], "cartesian_positions_angstrom": [[-0.024, 1.286, -15.453], [-2.077, 7.225, -15.307], [2.006, 5.279, -15.419], [-4.031, 3.27, -15.197], [-6.09, 6.82, -14.898], [-0.131, 8.798, -14.869], [-6.235, 3.961, -14.527], [-0.101, 6.054, -14.549], [1.821, 7.648, -13.905], [-0.138, 3.611, -13.813], [-4.265, 5.735, -13.724], [-2.246, 9.456, -13.707], [-4.824, 9.664, -13.269], [-2.71, 3.847, -13.177], [-0.927, 1.444, -12.896], [-3.378, 11.621, -12.429], [-3.16, 7.534, -12.484], [0.498, 9.668, -12.441], [-1.335, 5.818, -12.429], [-5.87, 5.345, -12.03], [0.543, 7.329, -11.97], [-5.731, 7.773, -11.936], [-1.57, 10.302, -11.696], [-0.04, 4.038, -11.569], [1.974, 5.923, -10.166], [-2.117, 2.147, -10.142], [-1.933, 6.555, -9.847], [-5.975, 6.526, -9.537], [-2.044, 9.399, -9.425], [-0.132, 2.016, -8.384], [0.067, 5.997, -8.337], [-4.187, 10.051, -8.316], [-3.911, 6.006, -8.249], [-3.912, 2.015, -8.24], [-0.073, 4.018, -7.026], [-0.021, 0.017, -7.034], [0.084, 7.993, -7.001], [-4.054, 8.046, -6.962], [-4.028, 3.999, -6.959], [-6.049, 4.016, -5.711], [1.948, 3.996, -5.699], [2.04, 8.024, -5.667], [-2.026, 4.019, -5.673], [-1.985, 8.037, -5.726], [-2.006, 10.03, -4.14], [-6.018, 6.018, -4.14], [2.006, 6.018, -4.14], [-2.006, 2.006, -4.14], [-2.006, 6.018, -4.14], [0.0, 10.03, -2.588], [-4.012, 6.018, -2.588], [-4.012, 10.03, -2.588], [0.0, 2.006, -2.588], [0.0, 6.018, -2.588], [-4.012, 4.012, -1.294], [-4.012, 8.024, -1.294], [0.0, 0.0, -1.294], [0.0, 4.012, -1.294], [0.0, 8.024, -1.294], [-6.018, 4.012, 0.0], [2.006, 4.012, 0.0], [2.006, 8.024, 0.0], [-2.006, 4.012, 0.0], [-2.006, 8.024, 0.0], [-2.006, 10.03, 1.552], [-6.018, 6.018, 1.552], [2.006, 6.018, 1.552], [-2.006, 2.006, 1.552], [-2.006, 6.018, 1.552], [0.0, 10.03, 3.104], [-4.012, 6.018, 3.104], [-4.012, 10.03, 3.104], [0.0, 2.006, 3.104], [0.0, 6.018, 3.104], [-4.012, 4.012, 4.398], [-4.012, 8.024, 4.398], [0.0, 0.0, 4.398], [0.0, 4.012, 4.398], [0.0, 8.024, 4.398], [-6.011, 4.001, 5.685], [1.996, 4.02, 5.736], [1.985, 8.021, 5.664], [-1.996, 3.973, 5.7], [-1.986, 8.036, 5.707], [-1.905, 6.001, 7.216], [1.898, 6.071, 7.261], [-6.073, 5.984, 7.256], [-2.063, 1.947, 7.262], [-1.88, 10.047, 7.275], [-4.009, 10.154, 8.638], [-3.947, 5.844, 8.678], [-0.084, 2.04, 8.812], [-0.032, 6.082, 8.959], [0.058, 9.972, 8.982], [-4.145, 8.01, 9.573], [-7.834, 4.046, 10.065], [-0.3, 4.033, 10.223], [-3.681, 4.01, 10.26], [-0.174, 8.009, 10.486], [-6.072, 7.648, 10.802], [-2.515, 8.262, 11.228], [-5.828, 4.071, 11.364], [2.928, 7.551, 11.994], [-3.166, 6.15, 12.12], [-1.784, 4.252, 12.174], [-3.136, 2.31, 12.392], [-5.291, 8.738, 12.571], [-5.424, 6.182, 12.6], [-3.27, 10.074, 12.694], [0.84, 7.976, 12.791], [-0.052, 2.511, 13.296], [-0.118, 5.788, 13.399], [-1.647, 8.13, 13.564], [-6.083, 4.078, 13.825], [3.486, 8.214, 14.131], [-2.651, 6.004, 14.34], [-0.528, 10.092, 14.346], [1.426, 4.061, 14.48], [-2.596, 3.624, 14.873], [-4.57, 9.843, 14.981], [1.386, 8.912, 15.356], [-4.704, 6.853, 15.33], [-4.744, 4.395, 15.857], [1.179, 6.471, 15.662], [-2.786, 8.462, 15.843], [-0.711, 2.422, 15.856], [-1.23, 6.55, 16.393], [-7.274, 4.492, 16.409], [-1.55, 10.357, 16.865], [0.477, 4.394, 16.854], [0.0, 8.425, 17.328], [-6.053, 6.43, 17.323], [-2.023, 4.444, 17.311], [-4.054, 10.437, 17.432], [-2.049, 1.991, 17.99], [-4.071, 7.959, 17.936], [-4.168, 5.194, 18.298], [1.777, 7.136, 18.356], [-4.197, 2.694, 18.91], [1.803, 4.682, 18.926], [-2.174, 6.731, 18.901], [-0.235, 0.737, 18.964], [-0.733, 4.756, 19.472], [-2.674, 10.822, 19.441], [-0.95, 8.606, 19.917], [1.004, 2.619, 19.937]]}}, {"contact_face": "(001)", "contact_strains_percent": [0.4, -3.3], "area_angstrom2": 96.6, "formula": "Al24Ge50In24Ir58P55", "electron_barrier_eV": 1.01, "hole_barrier_eV": 1.22, "interface_energy_J_per_m2": 0.89, "rough_electron_barriers_at_the_semiconductors_upper_and_lower_faces_from_the_field_in_its_middle_eV": [0.94, 1.09], "k_mesh": [4, 4, 1], "largest_force_eV_per_angstrom": 0.07, "relaxation_settled": true, "thickest_mixed_layer_angstrom": 0.0, "contact_atoms": 108, "contact_atoms_over_3.6_angstrom_from_the_semiconductors": 70, "structure_from_the_learned_potential": {"lattice_angstrom": [[4.012, 8.024, 0.0], [-8.024, 8.024, 0.0], [4.552, -0.724, 41.491]], "species": ["Ir", "Ir", "Ir", "Ir", "Ir", "Ge", "Ge", "Ge", "Ge", "Ge", "Ge", "Ge", "Ge", "Ge", "Ge", "Ir", "Ir", "Ir", "Ir", "Ir", "Ir", "Ir", "Ir", "Ir", "P", "P", "P", "P", "P", "P", "In", "In", "In", "In", "In", "In", "P", "P", "P", "P", "P", "P", "Al", "Al", "Al", "Al", "Al", "Al", "P", "P", "P", "P", "P", "P", "In", "In", "In", "In", "In", "In", "P", "P", "P", "P", "P", "P", "Al", "Al", "Al", "Al", "Al", "Al", "P", "P", "P", "P", "P", "P", "In", "In", "In", "In", "In", "In", "P", "P", "P", "P", "P", "P", "Al", "Al", "Al", "Al", "Al", "Al", "P", "P", "P", "P", "P", "P", "In", "In", "In", "In", "In", "In", "P", "P", "P", "P", "P", "P", "Al", "Al", "Al", "Al", "Al", "P", "Al", "P", "P", "P", "P", "P", "P", "Ir", "Ir", "Ir", "Ir", "Ir", "Ir", "Ir", "Ir", "Ir", "Ge", "Ge", "Ge", "Ge", "Ge", "Ge", "Ge", "Ge", "Ge", "Ge", "Ir", "Ir", "Ir", "Ir", "Ir", "Ir", "Ir", "Ir", "Ir", "Ir", "Ge", "Ge", "Ge", "Ge", "Ge", "Ge", "Ge", "Ge", "Ge", "Ge", "Ir", "Ir", "Ir", "Ir", "Ir", "Ir", "Ir", "Ir", "Ir", "Ir", "Ge", "Ge", "Ge", "Ge", "Ge", "Ge", "Ge", "Ge", "Ge", "Ge", "Ir", "Ir", "Ir", "Ir", "Ir", "Ir", "Ir", "Ir", "Ir", "Ir", "Ge", "Ge", "Ge", "Ge", "Ge", "Ge", "Ge", "Ge", "Ge", "Ge", "Ir", "Ir", "Ir", "Ir", "Ir"], "cartesian_positions_angstrom": [[-2.982, 12.674, -15.704], [-0.513, 7.862, -15.628], [-3.717, 6.231, -15.53], [-1.26, 1.452, -15.499], [-6.148, 11.049, -15.509], [0.372, 10.061, -14.814], [-2.816, 8.442, -14.753], [-6.038, 6.79, -14.649], [-5.305, 13.34, -14.745], [-0.352, 3.592, -14.57], [-2.262, 11.142, -14.081], [3.55, 7.977, -13.763], [0.098, 6.48, -13.73], [-3.003, 4.718, -13.67], [-5.485, 9.587, -13.59], [-4.58, 11.82, -12.923], [-5.076, 5.73, -12.682], [1.246, 8.871, -12.774], [-2.245, 6.933, -12.69], [-3.036, 9.522, -12.466], [2.124, 6.226, -12.389], [-0.694, 4.525, -12.331], [-0.503, 11.029, -12.425], [-6.724, 8.036, -12.011], [-4.364, 7.746, -11.79], [-2.224, 2.917, -11.782], [-0.887, 8.605, -11.74], [1.495, 4.046, -11.627], [-2.578, 12.218, -11.665], [3.024, 8.062, -11.26], [-1.902, 5.859, -10.169], [-6.184, 9.898, -10.085], [-6.111, 6.27, -9.934], [-1.968, 10.139, -9.854], [1.988, 5.928, -9.682], [2.077, 9.903, -9.489], [-3.959, 5.999, -8.5], [-4.102, 10.028, -8.449], [-0.092, 6.058, -8.282], [-3.987, 14.014, -8.215], [-0.052, 10.041, -8.174], [0.142, 2.027, -8.139], [-4.0, 8.003, -7.138], [-4.003, 4.1, -7.019], [-4.006, 11.968, -7.013], [0.014, 4.07, -6.953], [-0.052, 8.015, -6.929], [-3.98, 16.032, -6.922], [-1.998, 12.034, -5.714], [-5.953, 8.005, -5.709], [2.029, 4.02, -5.687], [1.996, 8.022, -5.688], [-2.009, 4.026, -5.694], [-2.071, 8.02, -5.7], [-2.006, 10.03, -4.14], [-6.018, 6.018, -4.14], [-6.018, 10.03, -4.14], [2.006, 6.018, -4.14], [2.006, 10.03, -4.14], [-2.006, 6.018, -4.14], [0.0, 10.03, -2.588], [-4.012, 6.018, -2.588], [-4.012, 10.03, -2.588], [-4.012, 14.041, -2.588], [0.0, 2.006, -2.588], [0.0, 6.018, -2.588], [0.0, 12.035, -1.294], [-4.012, 8.024, -1.294], [-4.012, 12.035, -1.294], [0.0, 0.0, -1.294], [0.0, 4.012, -1.294], [0.0, 8.024, -1.294], [-2.006, 12.035, 0.0], [-6.018, 8.024, 0.0], [2.006, 4.012, 0.0], [2.006, 8.024, 0.0], [-2.006, 4.012, 0.0], [-2.006, 8.024, 0.0], [-2.006, 10.03, 1.552], [-6.018, 6.018, 1.552], [-6.018, 10.03, 1.552], [2.006, 6.018, 1.552], [2.006, 10.03, 1.552], [-2.006, 6.018, 1.552], [0.0, 10.03, 3.104], [-4.012, 6.018, 3.104], [-4.012, 10.03, 3.104], [-4.012, 14.041, 3.104], [0.0, 2.006, 3.104], [0.0, 6.018, 3.104], [0.0, 12.035, 4.398], [-4.012, 8.024, 4.398], [-4.012, 12.035, 4.398], [0.0, 0.0, 4.398], [0.0, 4.012, 4.398], [0.0, 8.024, 4.398], [-2.006, 12.025, 5.677], [-6.016, 7.981, 5.652], [1.979, 3.99, 5.699], [2.021, 8.03, 5.696], [-1.981, 4.036, 5.758], [-2.012, 8.03, 5.7], [-6.066, 9.969, 7.191], [-5.919, 5.999, 7.219], [1.977, 6.008, 7.23], [-2.081, 10.038, 7.257], [-1.956, 1.991, 7.29], [-2.034, 6.075, 7.326], [-3.969, 13.868, 8.642], [-0.008, 10.183, 8.709], [-4.153, 9.955, 8.779], [0.012, 6.263, 8.817], [-4.024, 6.13, 8.921], [0.088, 1.649, 8.911], [-0.035, 8.262, 10.022], [-3.952, 11.949, 10.006], [-3.881, 4.068, 10.107], [-3.922, 15.669, 10.118], [-4.301, 8.12, 10.282], [0.41, 2.907, 10.718], [-0.169, 5.226, 10.959], [-1.902, 11.606, 11.104], [1.741, 8.631, 11.585], [-2.176, 4.22, 11.707], [-2.524, 8.367, 11.823], [-6.2, 7.202, 11.831], [-4.992, 12.934, 11.914], [-0.363, 7.858, 12.468], [-1.025, 2.239, 12.449], [3.5, 7.29, 12.482], [-6.155, 10.947, 12.57], [-2.743, 13.132, 12.648], [-3.119, 6.172, 12.71], [-4.684, 8.561, 12.858], [1.176, 5.621, 13.008], [-1.943, 10.289, 13.008], [-7.215, 9.136, 13.877], [-0.593, 12.594, 13.884], [-4.076, 10.94, 13.927], [-1.184, 6.091, 14.036], [1.617, 7.772, 14.086], [-1.703, 2.592, 14.828], [1.532, 3.954, 14.865], [-3.99, 7.205, 14.874], [-0.889, 8.928, 14.878], [-3.243, 13.699, 14.998], [0.024, 11.113, 15.717], [-3.197, 9.468, 15.745], [-6.327, 7.879, 15.768], [2.427, 6.249, 15.836], [-0.678, 4.659, 15.873], [-1.902, 7.094, 16.271], [-4.402, 11.887, 16.248], [1.278, 8.747, 16.272], [-5.128, 5.492, 16.293], [0.4, 2.214, 16.275], [0.384, 6.495, 17.199], [-2.076, 11.266, 17.116], [3.592, 8.017, 17.144], [-2.812, 4.826, 17.144], [-5.256, 9.653, 17.151], [-0.271, 3.682, 18.178], [-2.716, 8.568, 18.099], [-5.104, 13.362, 18.148], [0.501, 10.194, 18.129], [-5.895, 6.936, 18.152], [-5.954, 11.117, 18.999], [-0.362, 7.924, 19.013], [-2.788, 12.709, 18.989], [-1.189, 1.459, 19.009], [-3.545, 6.303, 19.002], [0.834, 5.49, 19.491], [-1.588, 10.31, 19.457], [-3.972, 15.123, 19.495], [-2.369, 3.89, 19.493], [-4.78, 8.702, 19.487], [-1.485, 6.172, 20.368], [-3.898, 10.977, 20.381], [1.701, 7.753, 20.372], [-0.708, 12.58, 20.346], [-7.117, 9.366, 20.357], [1.584, 3.992, 21.324], [-0.85, 8.852, 21.325], [-3.255, 13.678, 21.358], [-1.649, 2.44, 21.361], [-4.016, 7.23, 21.333], [-0.712, 4.721, 22.202], [-3.181, 9.506, 22.219], [2.379, 6.26, 22.214], [-0.006, 11.1, 22.208], [-6.309, 7.936, 22.221], [-1.953, 7.118, 22.719], [-4.385, 11.915, 22.714], [1.216, 8.693, 22.695], [-5.182, 5.498, 22.695], [0.444, 2.287, 22.698], [0.341, 6.463, 23.639], [-2.069, 11.267, 23.599], [3.601, 7.998, 23.449], [-2.835, 4.855, 23.482], [-5.236, 9.676, 23.629], [-0.264, 3.771, 24.542], [-2.701, 8.607, 24.555], [-5.152, 13.396, 24.538], [0.44, 10.121, 24.533], [-5.865, 6.934, 24.578], [-5.934, 11.152, 25.514], [-0.42, 7.896, 25.532], [-2.87, 12.713, 25.431], [-1.184, 1.483, 25.228], [-3.541, 6.333, 25.406]]}, "structure_relaxed_in_r2scan": {"lattice_angstrom": [[4.012, 8.024, 0.0], [-8.024, 8.024, 0.0], [4.54, -0.736, 41.409]], "species": ["Ir", "Ir", "Ir", "Ir", "Ir", "Ge", "Ge", "Ge", "Ge", "Ge", "Ge", "Ge", "Ge", "Ge", "Ge", "Ir", "Ir", "Ir", "Ir", "Ir", "Ir", "Ir", "Ir", "Ir", "P", "P", "P", "P", "P", "P", "In", "In", "In", "In", "In", "In", "P", "P", "P", "P", "P", "P", "Al", "Al", "Al", "Al", "Al", "Al", "P", "P", "P", "P", "P", "P", "In", "In", "In", "In", "In", "In", "P", "P", "P", "P", "P", "P", "Al", "Al", "Al", "Al", "Al", "Al", "P", "P", "P", "P", "P", "P", "In", "In", "In", "In", "In", "In", "P", "P", "P", "P", "P", "P", "Al", "Al", "Al", "Al", "Al", "Al", "P", "P", "P", "P", "P", "P", "In", "In", "In", "In", "In", "In", "P", "P", "P", "P", "P", "P", "Al", "Al", "Al", "Al", "Al", "P", "Al", "P", "P", "P", "P", "P", "P", "Ir", "Ir", "Ir", "Ir", "Ir", "Ir", "Ir", "Ir", "Ir", "Ge", "Ge", "Ge", "Ge", "Ge", "Ge", "Ge", "Ge", "Ge", "Ge", "Ir", "Ir", "Ir", "Ir", "Ir", "Ir", "Ir", "Ir", "Ir", "Ir", "Ge", "Ge", "Ge", "Ge", "Ge", "Ge", "Ge", "Ge", "Ge", "Ge", "Ir", "Ir", "Ir", "Ir", "Ir", "Ir", "Ir", "Ir", "Ir", "Ir", "Ge", "Ge", "Ge", "Ge", "Ge", "Ge", "Ge", "Ge", "Ge", "Ge", "Ir", "Ir", "Ir", "Ir", "Ir", "Ir", "Ir", "Ir", "Ir", "Ir", "Ge", "Ge", "Ge", "Ge", "Ge", "Ge", "Ge", "Ge", "Ge", "Ge", "Ir", "Ir", "Ir", "Ir", "Ir"], "cartesian_positions_angstrom": [[-3.042, 12.65, -15.685], [-0.501, 7.86, -15.623], [-3.662, 6.25, -15.494], [-1.264, 1.441, -15.47], [-6.092, 11.07, -15.487], [0.386, 10.059, -14.808], [-2.818, 8.481, -14.793], [-5.996, 6.719, -14.741], [-5.317, 13.372, -14.742], [-0.305, 3.56, -14.555], [-2.282, 11.151, -14.053], [3.548, 7.981, -13.725], [0.1, 6.509, -13.699], [-3.001, 4.701, -13.662], [-5.51, 9.575, -13.572], [-4.532, 11.79, -12.931], [-5.07, 5.758, -12.72], [1.258, 8.87, -12.729], [-2.208, 6.859, -12.677], [-3.011, 9.442, -12.489], [2.138, 6.195, -12.383], [-0.617, 4.498, -12.291], [-0.499, 11.027, -12.407], [-6.77, 8.001, -11.921], [-4.379, 7.736, -11.848], [-2.239, 2.957, -11.755], [-0.885, 8.577, -11.704], [1.562, 4.015, -11.606], [-2.524, 12.276, -11.652], [2.988, 8.05, -11.23], [-1.943, 5.921, -10.161], [-6.149, 9.871, -10.059], [-6.164, 6.279, -9.886], [-1.939, 10.179, -9.873], [1.992, 5.926, -9.67], [2.073, 9.855, -9.482], [-3.989, 5.986, -8.483], [-4.066, 10.023, -8.446], [-0.112, 6.049, -8.308], [-4.019, 14.023, -8.164], [-0.042, 10.045, -8.177], [0.143, 2.027, -8.151], [-3.995, 7.993, -7.124], [-4.008, 4.087, -7.0], [-4.008, 11.967, -7.005], [0.004, 4.064, -6.959], [-0.06, 8.015, -6.951], [-4.005, 16.044, -6.904], [-2.005, 12.032, -5.701], [-5.964, 8.012, -5.708], [2.019, 4.017, -5.683], [1.97, 8.026, -5.68], [-2.008, 4.027, -5.688], [-2.062, 8.021, -5.694], [-2.006, 10.03, -4.14], [-6.018, 6.018, -4.14], [-6.018, 10.03, -4.14], [2.006, 6.018, -4.14], [2.006, 10.03, -4.14], [-2.006, 6.018, -4.14], [0.0, 10.03, -2.588], [-4.012, 6.018, -2.588], [-4.012, 10.03, -2.588], [-4.012, 14.041, -2.588], [0.0, 2.006, -2.588], [0.0, 6.018, -2.588], [0.0, 12.035, -1.294], [-4.012, 8.024, -1.294], [-4.012, 12.035, -1.294], [0.0, 0.0, -1.294], [0.0, 4.012, -1.294], [0.0, 8.024, -1.294], [-2.006, 12.035, 0.0], [-6.018, 8.024, 0.0], [2.006, 4.012, 0.0], [2.006, 8.024, 0.0], [-2.006, 4.012, 0.0], [-2.006, 8.024, 0.0], [-2.006, 10.03, 1.552], [-6.018, 6.018, 1.552], [-6.018, 10.03, 1.552], [2.006, 6.018, 1.552], [2.006, 10.03, 1.552], [-2.006, 6.018, 1.552], [0.0, 10.03, 3.104], [-4.012, 6.018, 3.104], [-4.012, 10.03, 3.104], [-4.012, 14.041, 3.104], [0.0, 2.006, 3.104], [0.0, 6.018, 3.104], [0.0, 12.035, 4.398], [-4.012, 8.024, 4.398], [-4.012, 12.035, 4.398], [0.0, 0.0, 4.398], [0.0, 4.012, 4.398], [0.0, 8.024, 4.398], [-2.007, 12.038, 5.689], [-6.022, 7.979, 5.669], [1.976, 3.997, 5.71], [2.016, 8.031, 5.703], [-1.988, 4.047, 5.752], [-2.011, 8.039, 5.697], [-6.081, 9.971, 7.205], [-5.975, 6.002, 7.258], [1.958, 6.016, 7.249], [-2.067, 10.041, 7.253], [-1.966, 2.001, 7.283], [-2.042, 6.087, 7.318], [-4.028, 13.84, 8.711], [-0.004, 10.217, 8.723], [-4.134, 9.943, 8.767], [-0.013, 6.306, 8.836], [-4.037, 6.131, 8.908], [0.058, 1.642, 8.912], [0.001, 8.302, 10.028], [-3.963, 11.894, 10.05], [-3.889, 4.098, 10.121], [-3.967, 15.671, 10.136], [-4.232, 8.112, 10.259], [0.419, 2.909, 10.688], [-0.138, 5.213, 10.956], [-1.898, 11.615, 11.13], [1.751, 8.639, 11.648], [-2.172, 4.228, 11.719], [-2.483, 8.371, 11.822], [-6.214, 7.225, 11.794], [-4.967, 12.93, 11.978], [-0.327, 7.896, 12.477], [-1.029, 2.276, 12.448], [3.536, 7.338, 12.531], [-6.117, 10.943, 12.514], [-2.728, 13.165, 12.65], [-3.122, 6.142, 12.73], [-4.654, 8.56, 12.787], [1.196, 5.657, 12.994], [-1.916, 10.311, 13.026], [-7.144, 9.139, 13.843], [-0.599, 12.539, 13.875], [-4.066, 10.945, 13.92], [-1.159, 6.08, 14.01], [1.645, 7.81, 14.11], [-1.704, 2.564, 14.843], [1.526, 3.99, 14.831], [-4.015, 7.24, 14.862], [-0.88, 8.919, 14.928], [-3.234, 13.648, 15.029], [0.026, 11.114, 15.744], [-3.19, 9.486, 15.731], [-6.35, 7.875, 15.778], [2.454, 6.269, 15.827], [-0.673, 4.652, 15.864], [-1.939, 7.065, 16.243], [-4.448, 11.866, 16.263], [1.289, 8.756, 16.3], [-5.118, 5.511, 16.262], [0.412, 2.228, 16.23], [0.378, 6.49, 17.16], [-2.094, 11.291, 17.087], [3.596, 8.031, 17.14], [-2.8, 4.806, 17.136], [-5.25, 9.618, 17.135], [-0.268, 3.665, 18.163], [-2.722, 8.552, 18.071], [-5.129, 13.386, 18.143], [0.512, 10.205, 18.155], [-5.879, 6.9, 18.175], [-5.952, 11.125, 18.954], [-0.374, 7.926, 18.965], [-2.827, 12.696, 18.961], [-1.178, 1.465, 18.993], [-3.548, 6.303, 18.964], [0.806, 5.479, 19.46], [-1.605, 10.305, 19.418], [-3.963, 15.127, 19.486], [-2.342, 3.904, 19.49], [-4.775, 8.707, 19.464], [-1.492, 6.182, 20.342], [-3.91, 10.956, 20.348], [1.692, 7.742, 20.301], [-0.714, 12.576, 20.277], [-7.108, 9.374, 20.319], [1.573, 3.994, 21.292], [-0.866, 8.856, 21.29], [-3.26, 13.658, 21.343], [-1.637, 2.42, 21.35], [-4.008, 7.215, 21.309], [-0.722, 4.694, 22.16], [-3.187, 9.481, 22.173], [2.384, 6.251, 22.142], [0.009, 11.096, 22.137], [-6.312, 7.911, 22.177], [-1.945, 7.105, 22.69], [-4.406, 11.882, 22.674], [1.206, 8.667, 22.632], [-5.177, 5.477, 22.652], [0.466, 2.278, 22.684], [0.345, 6.441, 23.568], [-2.062, 11.249, 23.53], [3.588, 8.009, 23.37], [-2.842, 4.851, 23.423], [-5.237, 9.654, 23.578], [-0.283, 3.778, 24.515], [-2.71, 8.617, 24.515], [-5.154, 13.386, 24.466], [0.444, 10.082, 24.447], [-5.873, 6.912, 24.525], [-5.9, 11.15, 25.473], [-0.445, 7.877, 25.451], [-2.902, 12.688, 25.37], [-1.175, 1.481, 25.169], [-3.536, 6.334, 25.354]]}}, {"contact_face": "(001)", "contact_strains_percent": [5.8, 1.9], "area_angstrom2": 64.4, "formula": "Al16Ge32In16Ir34P35", "electron_barrier_eV": 1.4, "hole_barrier_eV": 0.84, "interface_energy_J_per_m2": 0.88, "rough_electron_barriers_at_the_semiconductors_upper_and_lower_faces_from_the_field_in_its_middle_eV": [1.59, 1.2], "k_mesh": [6, 2, 1], "largest_force_eV_per_angstrom": 0.035, "relaxation_settled": true, "thickest_mixed_layer_angstrom": 0.5, "contact_atoms": 66, "contact_atoms_over_3.6_angstrom_from_the_semiconductors": 41, "structure_from_the_learned_potential": {"lattice_angstrom": [[4.012, 4.012, 0.0], [-8.024, 8.024, 0.0], [0.19, 0.69, 40.058]], "species": ["Ge", "Ge", "Ge", "Ge", "Ge", "Ge", "Ir", "Ir", "Ir", "Ir", "Ge", "Ge", "P", "Ir", "P", "P", "P", "In", "In", "In", "In", "P", "P", "P", "P", "Al", "Al", "Al", "Al", "P", "P", "P", "P", "In", "In", "In", "In", "P", "P", "P", "P", "Al", "Al", "Al", "Al", "P", "P", "P", "P", "In", "In", "In", "In", "P", "P", "P", "P", "Al", "Al", "Al", "Al", "P", "P", "P", "P", "In", "In", "In", "In", "P", "P", "P", "P", "Al", "Al", "Al", "Al", "P", "P", "Ir", "Ir", "Ir", "P", "Ir", "Ir", "Ge", "Ge", "Ge", "Ge", "Ge", "Ge", "Ir", "Ir", "Ir", "Ir", "Ir", "Ir", "Ge", "Ge", "Ge", "Ge", "Ge", "Ge", "Ir", "Ir", "Ir", "Ir", "Ir", "Ir", "Ge", "Ge", "Ge", "Ge", "Ge", "Ge", "Ir", "Ir", "Ir", "Ir", "Ir", "Ir", "Ge", "Ge", "Ge", "Ge", "Ge", "Ge", "Ir", "Ir", "Ir", "Ir", "Ir", "Ir"], "cartesian_positions_angstrom": [[1.705, 4.711, -15.393], [-1.111, 7.355, -15.118], [-3.707, 10.032, -15.019], [-1.363, 4.34, -14.191], [1.434, 1.963, -14.032], [-4.099, 7.124, -13.928], [-1.108, 1.839, -13.532], [-4.19, 4.73, -13.186], [-4.525, 9.31, -12.759], [-1.751, 6.348, -12.74], [0.614, 5.831, -12.591], [-4.098, 11.769, -12.505], [-2.266, 8.609, -12.116], [1.484, 3.692, -11.915], [-0.76, 3.033, -11.553], [-2.511, 4.463, -11.515], [-6.047, 8.127, -11.388], [-1.982, 10.018, -9.922], [-1.992, 6.33, -9.859], [1.905, 2.095, -9.784], [2.132, 5.431, -9.851], [0.063, 6.047, -8.386], [-4.003, 10.056, -8.32], [-4.011, 6.098, -8.317], [-0.023, 1.935, -8.143], [-3.972, 4.037, -7.053], [-0.054, 4.036, -7.016], [-4.009, 8.074, -6.999], [-3.986, 11.991, -6.915], [-1.975, 8.027, -5.73], [-5.982, 8.016, -5.661], [1.972, 4.004, -5.701], [-2.022, 4.025, -5.691], [-2.006, 6.018, -4.14], [-2.006, 10.03, -4.14], [2.006, 2.006, -4.14], [2.006, 6.018, -4.14], [0.0, 6.018, -2.588], [-4.012, 6.018, -2.588], [-4.012, 10.03, -2.588], [0.0, 2.006, -2.588], [0.0, 8.024, -1.294], [-4.012, 8.024, -1.294], [0.0, 0.0, -1.294], [0.0, 4.012, -1.294], [-2.006, 8.024, 0.0], [-6.018, 8.024, 0.0], [2.006, 4.012, 0.0], [-2.006, 4.012, 0.0], [-2.006, 6.018, 1.552], [-2.006, 10.03, 1.552], [2.006, 2.006, 1.552], [2.006, 6.018, 1.552], [0.0, 6.018, 3.104], [-4.012, 6.018, 3.104], [-4.012, 10.03, 3.104], [0.0, 2.006, 3.104], [0.0, 8.024, 4.398], [-4.012, 8.024, 4.398], [0.0, 0.0, 4.398], [0.0, 4.012, 4.398], [-1.987, 8.023, 5.682], [-6.012, 8.02, 5.679], [1.993, 4.032, 5.692], [-2.019, 3.984, 5.696], [-1.925, 6.007, 7.235], [-6.0, 10.036, 7.23], [-5.979, 6.023, 7.254], [1.872, 6.006, 7.323], [-0.048, 1.966, 8.67], [-3.914, 6.023, 8.725], [-3.99, 9.987, 8.807], [-0.091, 5.857, 9.003], [3.93, 4.035, 10.009], [-3.941, 3.952, 10.018], [-3.904, 7.936, 10.168], [-0.09, 3.223, 10.692], [-1.89, 8.789, 11.202], [-6.011, 8.614, 11.229], [-0.596, 5.589, 11.572], [2.367, 2.852, 11.802], [-2.339, 3.402, 11.902], [-2.904, 5.562, 12.021], [-4.985, 6.729, 12.242], [0.024, 1.225, 12.299], [1.578, 5.05, 12.817], [-3.465, 10.734, 12.848], [-0.897, 7.621, 12.915], [-1.058, 4.986, 14.021], [1.409, 2.342, 14.07], [-3.857, 7.765, 14.135], [-3.58, 5.097, 14.326], [-1.119, 2.497, 14.663], [-6.355, 7.856, 14.702], [-1.71, 7.227, 15.188], [-4.391, 9.93, 15.086], [1.017, 4.479, 15.2], [-5.698, 5.742, 15.848], [-0.419, 0.444, 15.923], [-3.121, 3.137, 15.93], [-2.888, 6.003, 16.974], [-5.578, 8.702, 16.992], [-0.3, 3.286, 16.979], [-2.986, 8.588, 17.638], [2.346, 3.2, 17.656], [-0.336, 5.897, 17.664], [-4.99, 6.573, 18.133], [0.318, 1.225, 18.216], [-2.372, 3.923, 18.22], [-0.931, 7.988, 18.909], [-3.59, 10.647, 18.9], [1.754, 5.306, 18.898], [-3.778, 7.824, 19.955], [1.583, 2.459, 19.98], [-1.112, 5.128, 19.998], [-3.767, 5.261, 20.706], [-6.33, 7.856, 20.654], [-1.024, 2.522, 20.702], [-1.7, 7.21, 21.222], [-4.363, 9.9, 21.239], [0.991, 4.546, 21.203], [-5.849, 5.786, 21.981], [-0.376, 0.434, 21.913], [-3.151, 3.135, 21.845], [-2.965, 6.031, 22.997], [-5.594, 8.632, 22.977], [-0.237, 3.327, 22.984], [-3.057, 8.543, 23.812], [2.41, 3.213, 23.737], [-0.319, 5.847, 23.698], [-5.102, 6.572, 24.302], [0.405, 1.249, 24.257], [-2.455, 3.908, 24.184]]}, "structure_relaxed_in_r2scan": {"lattice_angstrom": [[4.012, 4.012, 0.0], [-8.024, 8.024, 0.0], [0.264, 0.678, 40.003]], "species": ["Ge", "Ge", "Ge", "Ge", "Ge", "Ge", "Ir", "Ir", "Ir", "Ir", "Ge", "Ge", "P", "Ir", "P", "P", "P", "In", "In", "In", "In", "P", "P", "P", "P", "Al", "Al", "Al", "Al", "P", "P", "P", "P", "In", "In", "In", "In", "P", "P", "P", "P", "Al", "Al", "Al", "Al", "P", "P", "P", "P", "In", "In", "In", "In", "P", "P", "P", "P", "Al", "Al", "Al", "Al", "P", "P", "P", "P", "In", "In", "In", "In", "P", "P", "P", "P", "Al", "Al", "Al", "Al", "P", "P", "Ir", "Ir", "Ir", "P", "Ir", "Ir", "Ge", "Ge", "Ge", "Ge", "Ge", "Ge", "Ir", "Ir", "Ir", "Ir", "Ir", "Ir", "Ge", "Ge", "Ge", "Ge", "Ge", "Ge", "Ir", "Ir", "Ir", "Ir", "Ir", "Ir", "Ge", "Ge", "Ge", "Ge", "Ge", "Ge", "Ir", "Ir", "Ir", "Ir", "Ir", "Ir", "Ge", "Ge", "Ge", "Ge", "Ge", "Ge", "Ir", "Ir", "Ir", "Ir", "Ir", "Ir"], "cartesian_positions_angstrom": [[1.604, 4.72, -15.357], [-1.13, 7.457, -15.098], [-3.801, 10.049, -14.993], [-1.469, 4.322, -14.194], [1.344, 1.966, -13.99], [-4.133, 7.147, -13.913], [-1.192, 1.886, -13.509], [-4.268, 4.776, -13.072], [-4.613, 9.327, -12.683], [-1.829, 6.38, -12.762], [0.519, 5.78, -12.635], [-4.166, 11.794, -12.524], [-2.362, 8.598, -12.054], [1.431, 3.686, -11.886], [-0.824, 3.078, -11.535], [-2.529, 4.554, -11.48], [-6.11, 8.085, -11.394], [-1.984, 10.018, -9.884], [-1.985, 6.443, -9.858], [1.923, 2.092, -9.788], [2.101, 5.45, -9.841], [0.051, 6.05, -8.374], [-4.013, 10.036, -8.312], [-3.999, 6.089, -8.321], [-0.026, 1.919, -8.166], [-3.961, 4.032, -7.038], [-0.052, 4.02, -7.018], [-4.014, 8.057, -6.984], [-3.987, 11.984, -6.919], [-1.974, 8.028, -5.731], [-5.991, 8.015, -5.662], [1.974, 4.005, -5.708], [-2.013, 4.023, -5.689], [-2.006, 6.018, -4.14], [-2.006, 10.03, -4.14], [2.006, 2.006, -4.14], [2.006, 6.018, -4.14], [0.0, 6.018, -2.588], [-4.012, 6.018, -2.588], [-4.012, 10.03, -2.588], [0.0, 2.006, -2.588], [0.0, 8.024, -1.294], [-4.012, 8.024, -1.294], [0.0, 0.0, -1.294], [0.0, 4.012, -1.294], [-2.006, 8.024, 0.0], [-6.018, 8.024, 0.0], [2.006, 4.012, 0.0], [-2.006, 4.012, 0.0], [-2.006, 6.018, 1.552], [-2.006, 10.03, 1.552], [2.006, 2.006, 1.552], [2.006, 6.018, 1.552], [0.0, 6.018, 3.104], [-4.012, 6.018, 3.104], [-4.012, 10.03, 3.104], [0.0, 2.006, 3.104], [0.0, 8.024, 4.398], [-4.012, 8.024, 4.398], [0.0, 0.0, 4.398], [0.0, 4.012, 4.398], [-1.984, 8.026, 5.685], [-6.012, 8.03, 5.684], [1.995, 4.031, 5.705], [-2.02, 3.975, 5.69], [-1.918, 5.996, 7.213], [-6.002, 10.035, 7.237], [-5.978, 6.028, 7.235], [1.888, 6.013, 7.321], [-0.044, 1.97, 8.711], [-3.905, 6.033, 8.711], [-3.978, 9.986, 8.799], [-0.087, 5.85, 8.991], [3.882, 4.014, 10.014], [-3.921, 3.971, 9.977], [-3.913, 7.94, 10.148], [-0.06, 3.302, 10.702], [-1.89, 8.774, 11.193], [-5.945, 8.679, 11.309], [-0.619, 5.689, 11.546], [2.332, 2.923, 11.869], [-2.33, 3.43, 11.858], [-2.92, 5.566, 12.051], [-4.998, 6.748, 12.252], [0.042, 1.247, 12.245], [1.584, 5.134, 12.819], [-3.468, 10.712, 12.847], [-0.914, 7.658, 12.962], [-1.072, 5.002, 14.002], [1.346, 2.348, 14.115], [-3.88, 7.795, 14.15], [-3.613, 5.138, 14.382], [-1.149, 2.524, 14.647], [-6.389, 7.858, 14.729], [-1.73, 7.224, 15.205], [-4.444, 9.954, 15.086], [1.006, 4.502, 15.2], [-5.717, 5.735, 15.866], [-0.46, 0.471, 15.928], [-3.141, 3.172, 15.937], [-2.922, 6.006, 16.988], [-5.608, 8.756, 17.017], [-0.301, 3.32, 16.976], [-3.023, 8.604, 17.634], [2.325, 3.254, 17.687], [-0.372, 5.941, 17.662], [-5.03, 6.612, 18.116], [0.294, 1.266, 18.224], [-2.369, 3.927, 18.23], [-0.966, 8.018, 18.895], [-3.602, 10.674, 18.884], [1.724, 5.366, 18.888], [-3.819, 7.86, 19.952], [1.584, 2.467, 19.987], [-1.106, 5.136, 20.003], [-3.833, 5.328, 20.672], [-6.35, 7.896, 20.631], [-1.078, 2.577, 20.729], [-1.728, 7.213, 21.194], [-4.366, 9.924, 21.263], [1.014, 4.538, 21.199], [-5.877, 5.813, 21.957], [-0.397, 0.46, 21.898], [-3.23, 3.186, 21.778], [-2.976, 6.044, 22.972], [-5.623, 8.652, 22.948], [-0.21, 3.331, 22.968], [-3.031, 8.546, 23.79], [2.38, 3.216, 23.718], [-0.351, 5.889, 23.672], [-5.114, 6.636, 24.285], [0.399, 1.225, 24.282], [-2.436, 3.893, 24.081]]}}], "notes_on_the_results": {"notes": ["in cells 1, 3 and 4 the two interfaces together are rich in the semiconductor's anions, as the search could choose among a face's endings and add atoms; a real contact with fewer to draw on could have another barrier", "the search could add or remove atoms at the chemical potentials given, as if from a reservoir, and the interface energy includes what that gained; had the two crystals been their only source, with pure elements left over or the alloy's proportions shifted, the same cells would give 1.16 J/m², or less if those elements reacted in turn", "along (001) this ordered alloy is a stack of pure planes, and the search tried only three of each face's four endings, so which parent compound's layer meets the contact, and a surplus of up to a plane, may come from that limit or from only a slight preference"]}, "run_times": ["structure search with the learned potential PET-MAD, 4 runs (133 to 211 atoms): 637 to 1,106 s each on 16 vCPUs (AMD EPYC, Intel Xeon).", "r²SCAN relaxation in our DFT code, 4 runs (133 to 211 atoms): 162 to 1,341 s each on 16 vCPUs (AMD EPYC, Intel Xeon).", "r²SCAN single point in our DFT code (193 atoms): 729 s on 60 vCPUs (Intel Xeon).", "r²SCAN single point in our DFT code, 2 runs (133 to 146 atoms): 158 to 269 s each on 16 vCPUs (AMD EPYC).", "r²SCAN single point in our DFT code (211 atoms): 351 s on 60 vCPUs (Intel Xeon)."]}